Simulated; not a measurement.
{"formula": "VCrZn4", "space_group": "F-43m", "property": "relaxed structure and formation energy", "method": {"name": "r²SCAN", "program": "dft", "known_error": "On magnetic metals in our tests, it missed measured formation enthalpies by 0.08 eV per atom and volumes by 2% on average. Its competing phases and elements may have used any of our builds. Put on one zero, their energies agreed within 0.13 meV per atom in nine of ten, but about one magnetic run in fifty ended in another state."}, "notes": ["A learned potential took the relaxation's first steps, and DFT finished it. No distortion of lower symmetry was looked for, except any that an order of spins or orbitals brings, so the crystal may be unstable against one.", "The hull is built from a list of measured and predicted phases of these elements, in the same method. Most of those were relaxed by a learned potential and then loosely by DFT, which in a few left the potential's cell as it was.", "In our tests the cohesive energies of 22 transition metals missed by 0.4 eV per atom on average, and a compound carries its elements' errors in proportion.", "The states at the Fermi level are averaged over about 0.1 eV.", "The formation energy is relative to bcc V, antiferromagnetic bcc Cr and hcp Zn.", "Our list of phases has no other structure of this formula, so none was compared.", "r²SCAN puts the magnetic metals Cr, Fe and Co too low in energy beside many of their compounds, so one that has been made can seem unstable, most of all where that element is among its competing phases. In our tests, the formation energies of CoSb, Co₂P, Zr₂Co, HfCo₂, FeGe, FeSi and Cr₃Si lay about 0.1 to 0.2 eV per atom above measured ones, but those of Pt's alloys with Cr or Fe (CrPt₃, FePt, FePt₃ and Fe₃Pt) lay about as far below.", "r²SCAN can give a metal moments that are too large, or that the real one lacks, and can choose the wrong order."], "values": {"formation_energy_eV_per_atom": -0.1, "energy_above_hull_meV_per_atom": 16, "cohesive_energy_eV_per_atom": 2.44, "band_gap_eV": 0.0, "states_at_fermi_level_per_eV_per_atom": 0.47, "unenhanced_sommerfeld_coefficient_mJ_per_K2_per_mol_of_atoms": 1.1, "density_g_per_cm3": 7.13, "volume_Å3_per_atom": 14.14, "magnetic_order": "ferrimagnetic", "kind_of_order_is_decided_in_this_method": true, "net_moment_μB_per_formula_unit": 0.81, "dimensions_of_bonding": 3, "is_polar": false, "nearest_neighbours_Å": {"Zn–Zn": 2.47, "Cr–Zn": 2.89, "V–Zn": 2.89}, "neighbours": {"V": "12 Zn at 2.89 Å and 4 Cr at 3.02 Å", "Cr": "12 Zn at 2.89 Å and 4 V at 3.02 Å", "Zn": "6 Zn at 2.47 Å, 3 V at 2.89 Å and 3 Cr at 2.89 Å [icosahedron]"}, "lowest_mixture_of_other_formulas": [{"formula": "CrZn2", "space_group": "P6_3/mmc", "share_of_atoms": 0.5, "formation_energy_eV_per_atom": -0.114, "structure_is_by_analogy": true}, {"formula": "VZn2", "space_group": "I4/mmm", "share_of_atoms": 0.5, "formation_energy_eV_per_atom": -0.12, "structure_is_from": "Alexandria"}], "energy_above_that_mixture_meV_per_atom": 16}, "structure": {"cell": {"a": 6.975}, "sites": [["V", "4a", 0, 0, 0], ["Cr", "4c", 0.25, 0.25, 0.25], ["Zn", "16e", 0.625, 0.625, 0.625]], "relaxed_in": "r²SCAN", "before_relaxation": {"source": "a calculated one from the Alexandria database", "space_group": "F-43m", "cell": {"a": 7.005}, "sites": [["V", "4a", 0, 0, 0], ["Cr", "4c", 0.25, 0.25, 0.25], ["Zn", "16e", 0.625, 0.625, 0.625]]}}, "run_times": {"relaxation_and_ground_state": ["The learned potential PET-OMat, first guess at the structure, which DFT may not use (6 atoms): 7 s on 4 vCPUs (Intel Xeon).", "r²SCAN single point, 7 runs (spin-polarised): from 7 s (6 atoms, 5×5×5 k-mesh) to 19 s (12 atoms, 256 k-points, light settings) on 4 vCPUs (Intel Xeon), summing to 89 s.", "r²SCAN single point, 3 runs (spin-polarised, light settings): from 11 s to 21 s (both of those: 24 atoms, 128 k-points) on 16 vCPUs (Intel Xeon), summing to 45 s.", "r²SCAN relaxation, 2 runs (6 atoms, 432 k-points, spin-polarised, 5 steps): 12 to 24 s each on 4 vCPUs (Intel Xeon).", "r²SCAN single point with band energies (6 atoms, 1,024 k-points, bands at 96 k-points, spin-polarised): 26 s on 4 vCPUs (Intel Xeon).", "Together these used 23 vCPU-minutes."]}}